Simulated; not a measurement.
{"material": "ZrO2 with Ca on 3.12% of the cation sites and Nb on 6.25% of the cation sites, stress-free", "series": ["Fluorite oxides with 1 Ca on cation sites and 2 Nb on cation sites, in a cell of 32 formula units, stress-free: the host changes", "ZrO2 with 1 X on cation sites and 2 Nb on cation sites, in a cell of 32 formula units, stress-free: the element X changes", "ZrO2 with n Ca on cation sites and 2n Nb on cation sites, in a cell of 32 formula units, stress-free: the number n changes"], "method": "Plane-wave PAW DFT in our DFT code, with static nuclei, in a neutral periodic cell of 32 formula units, Zr29Nb2CaO64. Structures were searched with the learned potential PET-MAD, which also proposed the steps, and relaxed on r²SCAN+rVV10's forces at the k-point (¼, ¼, ¼). Values in r²SCAN, PBEsol and LDA are each relaxed again in that functional, on its own lattice, and HSE06's are single points on the r²SCAN+rVV10 structures. Energies, gaps and charges are taken on four k-points that include Γ, after a search for lower electronic states, which also tries spin in the main method, and in the others if the gap is narrow. A gap is between the last filled and the first empty level there, a defect's included. The smooth cutoff is centred at 570 eV, or 510 eV in HSE06. The cell's edges are free and its angles held. The polar phase's long axis is a, its polar and spacer layers alternate along b, and its polar axis is c. Space groups are those of the pure oxides. The starting state was tested for a plateau by relaxing its atoms further, towards 0.001 eV/Å, and then its cell if they moved, and any fall of over 0.5 meV per formula unit was kept. The reversed states and any minimum on a route weren't tested so. The cations are in one fixed quasi-random arrangement. Coordinations are Hoppe's effective ones, with their weighted bond lengths. The dopants' and vacancies' sites aren't searched again in the reversed state, so it can differ in energy. Uniform reversal is a climbing elastic band on which the rows of anions along c are held in step, as is the ions' net shift along a and b. The atoms are otherwise free. A barrier is its top over the starting state. That top wasn't tested for a second unstable direction, so a lower way may lie beside it. The polarisation is half the charge that a reversal moves along c, by Berry phases. Those phases, and the images' and the reversed state's energies, are at (¼, ¼, ¼). The steepest slope is the field along c at which the band's own path would run downhill throughout. Nothing is relaxed in a field, so it only estimates the intrinsic coercive field. Real films switch by nuclei and moving walls, at lower fields. The free path holds no atoms, and its barrier depends on the cell's size. It was searched with PET-MAD, on which its way between the saddles rests. The other methods have only the saddle that is highest in the main one.", "known_errors": ["The checks against measurements give mean differences, for r²SCAN+rVV10 unless another method is named. Our marks were set beforehand. A value's is in brackets, and changes between compositions or stresses have to be within 50% of their size, with 80% going the right way.", "The polarisation by the tetragonal route, against spontaneous ones inferred from Y-doped HfO2 films: 12% off on 3 values (mark 20%). This met our marks.", "That polarisation, against √3 times the remanent one of (111) HfO2 films with Ce, Y or Zr: 2.1 times as large on 5 values (mark 20%); the changes are 46% off; 2 of 2 go the right way. This missed our marks. A remanent value counts only the part of a film that is polar and switches.", "The steepest slope of a uniform reversal's energy against its polarisation, on the route where it's least, against the coercive fields along c of (111) HfO2 films with Ce, Y or Zr: 7.7 times as large on 5 values (mark 50%). This missed our marks. Films switch by nuclei and moving walls.", "Barriers have no measured values. Other dopants weren't checked, nor the effects of vacancies or strain.", "VASP's r²SCAN+rVV10 differs by 4% on 22 barriers (of 74 meV per formula unit on average).", "In undoped crystals, on 24 barriers (of 106 meV per formula unit on average), the differences from the RPA are 5% for r²SCAN+rVV10, 7% for r²SCAN, 5% for PBEsol, 9% for LDA and 12% for HSE06.", "The free path is searched twice, the second time harder, and the lower sound one is kept. ", "Our DFT code warns that the Berry phases' mesh is coarse, but 2×2×4 k-points changed 15 polarisations by 0.3% at most.", "Another quasi-random arrangement of the dopants changed 48 uniform barriers by 11% on average, and 37 meV per formula unit at most."], "doubts": ["Some of these results are doubtful; see the notes after them."], "starting_state": {"r²SCAN+rVV10": {"a_b_c_A": [5.271, 5.056, 5.083], "volume_per_cation_site_A3": 33.87, "by_element": {"Nb": {"coordination": 6.5, "bond_A": 2.046, "bader_charge_e": 2.88}, "Zr": {"coordination": 6.7, "bond_A": 2.144, "bader_charge_e": 2.69}, "Ca": {"coordination": 6.8, "bond_A": 2.302, "bader_charge_e": 1.58}, "O": {"coordination": 3.3, "bond_A": 2.137, "bader_charge_e": -1.33}}, "mean_anion_shifts_from_fluorite_A": {"tetragonal_along_a": 0.359, "polar_along_c": 0.288, "antipolar_along_c": 0.282}}, "gap_eV": {"r²SCAN+rVV10": 3.56, "HSE06": 4.65}}, "uniform_reversal": {"by the tetragonal structure": {"motion": "The threefold oxygens go back through their fluorite sites, and the same layers end polar.", "barrier_meV_per_formula_unit": {"r²SCAN+rVV10": 36.9, "r²SCAN": 34.2, "HSE06": 33.9}, "polarisation_uC_per_cm2": {"r²SCAN+rVV10": 53.9, "r²SCAN": 51.6, "PBEsol": 54.6, "LDA": 56.8}, "steepest_slope_as_a_field_there_and_back_MV_per_cm": {"r²SCAN+rVV10": [10.2, 9.6], "r²SCAN": [9.3, 8.8]}, "reversed_state's_energy_meV_per_formula_unit": {"r²SCAN+rVV10": -3.1, "r²SCAN": -3.3, "PBEsol": -2.9, "LDA": -2.9}, "no_field": "In PBEsol and LDA the band takes another way, or is too irregular for one.", "r²SCAN+rVV10": {"tetragonal_minimum": "yes", "anions'_mean_travel_against_the_cations_A": 0.576, "effective_charge_of_an_anion_over_that_travel_e": -1.98, "images": {"charge_switched_uC_per_cm2": [0.0, 7.6, 14.6, 21.4, 27.7, 40.8, 53.8, 66.3, 78.7, 85.3, 92.5, 99.9, 107.7], "energy_meV_per_formula_unit": [0.0, 7.1, 21.6, 33.4, 37.0, 26.0, 16.3, 24.6, 33.4, 29.8, 17.8, 3.6, -3.1], "largest_force_left_eV_per_A": 0.04}}, "top": {"r²SCAN+rVV10": {"a_b_c_A": [5.252, 5.087, 5.093], "volume_per_cation_site_A3": 34.02, "by_element": {"Nb": {"coordination": 5.3, "bond_A": 1.982, "bader_charge_e": 2.86}, "Zr": {"coordination": 6.3, "bond_A": 2.136, "bader_charge_e": 2.69}, "Ca": {"coordination": 7.0, "bond_A": 2.311, "bader_charge_e": 1.59}, "O": {"coordination": 3.1, "bond_A": 2.126, "bader_charge_e": -1.33}}, "mean_anion_shifts_from_fluorite_A": {"tetragonal_along_a": 0.311, "polar_along_c": 0.132, "antipolar_along_c": 0.103}}, "gap_eV": {"r²SCAN+rVV10": 3.75, "HSE06": 4.84}}}, "with the layers changing roles": {"motion": "The spacer layers turn polar as the polar ones turn into spacers. Halfway is the Pbcn structure, or the tetragonal one where the antipolar shift vanishes.", "barrier_meV_per_formula_unit": {"r²SCAN+rVV10": 100.9, "r²SCAN": 67.3, "HSE06": 49.5}, "HSE06_along_the_band": {"about": "The r²SCAN+rVV10 top is image 6, where the start is 0. HSE06 was run on each inner image whose r²SCAN+rVV10 energy over the start is positive and exceeds 80% of HSE06's at that top, and its highest counts as its top. Its own path wasn't relaxed.", "energy_by_image_meV_per_formula_unit": {"2": 28.5, "3": 49.5, "4": 47.2, "5": 43.8, "6": 33.1, "7": 33.1, "8": 45.9, "9": 41.7, "10": 23.8}}, "another_way": "In r²SCAN+rVV10 this band keeps an antipolar shift halfway, as the Pbcn structure does. A second band to the same state, begun by the tetragonal structure, has a barrier of 36.1 meV per formula unit. So this route's other values aren't for the lowest way to that state.", "polarisation_uC_per_cm2": {"r²SCAN+rVV10": 53.8, "r²SCAN": 51.7, "PBEsol": 54.6, "LDA": 56.9}, "reversed_state's_energy_meV_per_formula_unit": {"r²SCAN+rVV10": -0.3, "r²SCAN": -0.6, "PBEsol": -0.3, "LDA": -0.1}, "no_field": "In r²SCAN+rVV10, r²SCAN, PBEsol and LDA the band takes another way, or is too irregular for one.", "antipolar_shift_near_halfway_A": {"r²SCAN+rVV10": 0.3, "r²SCAN": 0.36, "PBEsol": 0.0, "LDA": 0.03}, "r²SCAN+rVV10": {"anions'_mean_travel_against_the_cations_A": 0.575, "effective_charge_of_an_anion_over_that_travel_e": -1.98, "images": {"charge_switched_uC_per_cm2": [0.0, 11.0, 25.4, 41.0, 53.4, 51.1, 54.7, 54.7, 63.5, 72.8, 84.1, 96.6, 107.7], "energy_meV_per_formula_unit": [0.0, 11.7, 43.1, 78.4, 97.7, 99.6, 101.1, 101.1, 94.0, 74.2, 42.3, 11.9, -0.3], "largest_force_left_eV_per_A": 0.06}}, "top": {"r²SCAN+rVV10": {"a_b_c_A": [5.68, 4.994, 5.201], "volume_per_cation_site_A3": 36.88, "by_element": {"Nb": {"coordination": 5.5, "bond_A": 1.983, "bader_charge_e": 2.9}, "Zr": {"coordination": 5.7, "bond_A": 2.093, "bader_charge_e": 2.7}, "Ca": {"coordination": 5.9, "bond_A": 2.265, "bader_charge_e": 1.59}, "O": {"coordination": 2.8, "bond_A": 2.086, "bader_charge_e": -1.34}}, "mean_anion_shifts_from_fluorite_A": {"tetragonal_along_a": 0.558, "polar_along_c": -0.004, "antipolar_along_c": 0.36}}, "gap_eV": {"r²SCAN+rVV10": 4.09, "HSE06": 5.19}}}, "across the cation planes": {"motion": "The threefold oxygens go on through a plane of cations, by the Pbcm structure. That moves charge the opposite way to the other two routes.", "barrier_meV_per_formula_unit": {"r²SCAN+rVV10": 125.2, "r²SCAN": 137.3, "PBEsol": 129.2, "LDA": 126.5, "HSE06": 156.9}, "polarisation_uC_per_cm2": {"r²SCAN+rVV10": 66.3, "r²SCAN": 67.9, "PBEsol": 66.2, "LDA": 65.8}, "steepest_slope_as_a_field_there_and_back_MV_per_cm": {"r²SCAN+rVV10": [13.9, 14.1], "r²SCAN": [14.7, 15.1], "PBEsol": [14.7, 15.1], "LDA": [14.9, 15.0]}, "reversed_state's_energy_meV_per_formula_unit": {"r²SCAN+rVV10": -0.4, "r²SCAN": -0.6, "PBEsol": -0.3, "LDA": -0.1}, "r²SCAN+rVV10": {"anions'_mean_travel_against_the_cations_A": 0.695, "effective_charge_of_an_anion_over_that_travel_e": -2.02, "images": {"charge_switched_uC_per_cm2": [0.0, 8.7, 19.4, 32.9, 48.9, 67.1, 84.6, 100.4, 113.5, 124.1, 132.6], "energy_meV_per_formula_unit": [0.0, 7.8, 33.0, 72.2, 109.4, 125.2, 109.7, 71.3, 32.4, 7.4, -0.4], "largest_force_left_eV_per_A": 0.04}}, "top": {"r²SCAN+rVV10": {"a_b_c_A": [5.293, 4.997, 5.001], "volume_per_cation_site_A3": 33.07, "by_element": {"Nb": {"coordination": 5.7, "bond_A": 1.998, "bader_charge_e": 2.86}, "Zr": {"coordination": 6.2, "bond_A": 2.13, "bader_charge_e": 2.67}, "Ca": {"coordination": 6.4, "bond_A": 2.299, "bader_charge_e": 1.58}, "O": {"coordination": 3.0, "bond_A": 2.109, "bader_charge_e": -1.33}}, "mean_anion_shifts_from_fluorite_A": {"tetragonal_along_a": 0.369, "polar_along_c": 0.631, "antipolar_along_c": 0.632}}, "gap_eV": {"r²SCAN+rVV10": 3.7, "HSE06": 4.75}}}}, "easiest_uniform_route": {"r²SCAN+rVV10": "with the layers changing roles or by the tetragonal structure (within 2 meV)", "note": "r²SCAN+rVV10 counts the second band with the layers changing roles. The other methods have only the first bands."}, "lowest_free_path_found": {"search": "PET-MAD relaxed 14 paths, towards 3 reversed states. The one that was kept, by its r²SCAN+rVV10 top, began as the route with the layers changing roles, taken as a moving front. It has 2 high summits in PET-MAD, of which r²SCAN+rVV10 refined 1. No path began from the second, lower band with the layers changing roles, which might have led to a lower one.", "barrier_meV_per_formula_unit": {"r²SCAN+rVV10": 31.3, "r²SCAN": 29.3, "PBEsol": 31.3, "LDA": 28.2, "HSE06": 28.3}, "r²SCAN+rVV10": {"barrier_eV_per_cell": 1.0, "barrier_over_the_lowest_uniform_one": 0.87, "rows_of_oxygen_at_the_top": {"under a fifth of the way": 8, "on their way": 7, "over four fifths of the way": 1}}, "top": {"r²SCAN+rVV10": {"a_b_c_A": [5.251, 5.087, 5.092], "volume_per_cation_site_A3": 34.0, "by_element": {"Nb": {"coordination": 5.4, "bond_A": 1.987, "bader_charge_e": 2.87}, "Zr": {"coordination": 6.4, "bond_A": 2.139, "bader_charge_e": 2.69}, "Ca": {"coordination": 7.2, "bond_A": 2.326, "bader_charge_e": 1.59}, "O": {"coordination": 3.2, "bond_A": 2.129, "bader_charge_e": -1.33}}, "mean_anion_shifts_from_fluorite_A": {"tetragonal_along_a": 0.313, "polar_along_c": 0.134, "antipolar_along_c": 0.104}}, "gap_eV": {"r²SCAN+rVV10": 3.69, "HSE06": 4.8}}}, "changes": {"from": "ZrO2, stress-free", "the barrier to uniform reversal by the tetragonal structure, in meV per formula unit": {"r²SCAN+rVV10": -5.3, "r²SCAN": -6.6, "HSE06": -7.2, "methods_agree_on_the_sign": "yes among these, but there is no value in PBEsol and LDA"}, "the barrier to uniform reversal with the layers changing roles, in meV per formula unit": {"r²SCAN+rVV10": -8.2, "r²SCAN": -11.9, "HSE06": -10.0, "methods_agree_on_the_sign": "yes among these, but there is no value in PBEsol and LDA", "note": "The other case's record lists a doubt on this."}, "the barrier to uniform reversal across the cation planes, in meV per formula unit": {"r²SCAN+rVV10": -3.9, "r²SCAN": -5.1, "PBEsol": -5.6, "LDA": -4.2, "HSE06": -6.9, "methods_agree_on_the_sign": "yes"}, "the barrier on the lowest free path found, in meV per formula unit": {"r²SCAN+rVV10": -10.9, "r²SCAN": -11.5, "PBEsol": -10.3, "LDA": -10.1, "HSE06": -12.6, "methods_agree_on_the_sign": "yes", "note": "The two paths lead to different reversed states, by different routes, which the methods can rank differently. The two paths differ in kind, as only one has its rows in step at its top."}, "the polarisation that reverses by the tetragonal structure, in μC/cm²": {"r²SCAN+rVV10": 0.2, "r²SCAN": -0.1, "PBEsol": 0.1, "LDA": 0.4, "methods_agree_on_the_sign": "too close to tell"}, "the polarisation that reverses across the cation planes, in μC/cm²": {"r²SCAN+rVV10": -0.2, "r²SCAN": 0.1, "PBEsol": 0.0, "LDA": -0.3, "methods_agree_on_the_sign": "too close to tell"}}, "r²SCAN+rVV10_structure_at_the_top_by_the_tetragonal_structure": {"cell_A": [[10.504, 0.0, 0.0], [0.0, 10.174, 0.0], [0.0, 0.0, 10.187]], "fractional_positions": {"Nb": "0.0100 0.0031 0.0095; 0.5067 0.5101 0.5048", "Zr": "0.0060 0.0030 0.5090; 0.9985 0.2472 0.2595; 0.9854 0.2479 0.7614; 0.0108 0.5033 0.0118; 0.0087 0.5028 0.5074; 0.9932 0.7431 0.2572; 0.9943 0.7448 0.7579; 0.2482 0.0049 0.2632; 0.2438 0.0024 0.7602; 0.2604 0.2541 0.0189; 0.2515 0.2458 0.5128; 0.2397 0.5006 0.7623; 0.2568 0.7439 0.0108; 0.2534 0.7478 0.5072; 0.5075 0.0023 0.0088; 0.5071 0.0066 0.5096; 0.4966 0.2479 0.2573; 0.4873 0.2496 0.7595; 0.5044 0.5015 0.0151; 0.4903 0.7486 0.2613; 0.4915 0.7441 0.7598; 0.7433 0.9984 0.2613; 0.7372 0.0085 0.7577; 0.7534 0.2506 0.0085; 0.7573 0.2456 0.5050; 0.7482 0.4984 0.2597; 0.7410 0.5068 0.7607; 0.7517 0.7449 0.0145; 0.7612 0.7477 0.5114", "Ca": "0.2440 0.5061 0.2643", "O": "0.1526 0.1332 0.1401; 0.1057 0.1288 0.3893; 0.1411 0.1351 0.6435; 0.0940 0.1259 0.8932; 0.0913 0.3804 0.1485; 0.1519 0.3804 0.4186; 0.0756 0.3961 0.6674; 0.1612 0.3849 0.9079; 0.1329 0.6473 0.1322; 0.1021 0.6389 0.3943; 0.1479 0.6344 0.6397; 0.1035 0.6298 0.8845; 0.0801 0.9001 0.1517; 0.1595 0.8865 0.4000; 0.0880 0.8879 0.6531; 0.1649 0.8899 0.9076; 0.4027 0.1126 0.1399; 0.3563 0.1303 0.3842; 0.3932 0.1102 0.6381; 0.3489 0.1210 0.8877; 0.3575 0.3571 0.1554; 0.4186 0.3718 0.4208; 0.3249 0.3474 0.6698; 0.4115 0.3648 0.9076; 0.3995 0.6256 0.1316; 0.3687 0.6278 0.3977; 0.4012 0.6029 0.6377; 0.3522 0.6192 0.8837; 0.3344 0.8602 0.1587; 0.4069 0.8750 0.4024; 0.3350 0.8516 0.6615; 0.4156 0.8618 0.9067; 0.6513 0.1314 0.1402; 0.6077 0.1328 0.3894; 0.6413 0.1422 0.6391; 0.5998 0.1335 0.8882; 0.6005 0.3838 0.1493; 0.6589 0.3907 0.4072; 0.5726 0.4012 0.6507; 0.6582 0.3856 0.8978; 0.6461 0.6315 0.1454; 0.6056 0.6295 0.3939; 0.6454 0.6389 0.6402; 0.6021 0.6330 0.8929; 0.5881 0.8867 0.1547; 0.6596 0.8850 0.4065; 0.5841 0.8938 0.6588; 0.6690 0.8908 0.9083; 0.9061 0.1076 0.1299; 0.8560 0.1173 0.3814; 0.8913 0.1172 0.6334; 0.8494 0.1197 0.8851; 0.8410 0.3504 0.1619; 0.9075 0.3624 0.4058; 0.8271 0.3581 0.6603; 0.9076 0.3651 0.9093; 0.8921 0.6085 0.1372; 0.8552 0.6187 0.3853; 0.8959 0.6178 0.6355; 0.8520 0.6263 0.8839; 0.8342 0.8509 0.1655; 0.9109 0.8615 0.4103; 0.8364 0.8602 0.6652; 0.9233 0.8678 0.9190"}}, "notes_on_the_results": {"doubts": ["In PBEsol the band by the tetragonal structure settled on another way than in r²SCAN+rVV10, so its top (40.3 meV per formula unit) isn't counted as this route's barrier.", "In LDA the band by the tetragonal structure settled on another way than in r²SCAN+rVV10, so its top (39.9 meV per formula unit) isn't counted as this route's barrier.", "In PBEsol the band with the layers changing roles settled on another way than in r²SCAN+rVV10, so its top (36.1 meV per formula unit) isn't counted as this route's barrier.", "In LDA the band with the layers changing roles settled on another way than in r²SCAN+rVV10, so its top (35.0 meV per formula unit) isn't counted as this route's barrier.", "In r²SCAN+rVV10 the band with the layers changing roles turns sharply at its highest image, which thus wasn't climbing when the band ended. So that barrier is only that image's height, and may be no saddle's."]}, "run_times": ["tighter r²SCAN+rVV10 relaxations of the phases in our DFT code, 12 runs (96 atoms): 43 to 86 s each on 8 vCPUs (AMD EPYC 9755).", "one route's r²SCAN+rVV10 relaxations and elastic bands in our DFT code, with starts and steps from PET-MAD, 4 runs (96 atoms): 518 to 1,035 s each on 8 vCPUs (AMD EPYC 9755).", "a search for paths with PET-MAD, and its r²SCAN+rVV10 saddles in our DFT code, 2 runs (96 atoms): 733 to 1,553 s each on 16 vCPUs (Intel Xeon 6975P-C).", "r²SCAN+rVV10 single points in our DFT code, with a search for lower electronic states and Bader charges (96 atoms): 1,821 s on 8 vCPUs (AMD EPYC 9755).", "the phases, bands and saddle relaxed again in r²SCAN, in our DFT code, with steps from PET-MAD (96 atoms): 1,824 s on 8 vCPUs (AMD EPYC 9755).", "tighter r²SCAN relaxations of the phases in our DFT code (96 atoms): 182 s on 8 vCPUs (AMD EPYC 9755).", "r²SCAN single points in our DFT code, with a search for lower electronic states (96 atoms): 675 s on 8 vCPUs (AMD EPYC 9755).", "the phases, bands and saddle relaxed again in PBEsol, in our DFT code, with steps from PET-MAD (96 atoms): 1,977 s on 8 vCPUs (AMD EPYC 9755).", "tighter PBEsol relaxations of the phases in our DFT code (96 atoms): 126 s on 8 vCPUs (AMD EPYC 9755).", "PBEsol single points in our DFT code, with a search for lower electronic states (96 atoms): 205 s on 8 vCPUs (AMD EPYC 9755).", "the phases, bands and saddle relaxed again in LDA, in our DFT code, with steps from PET-MAD (96 atoms): 2,629 s on 8 vCPUs (AMD EPYC 9755).", "tighter LDA relaxations of the phases in our DFT code (96 atoms): 135 s on 8 vCPUs (AMD EPYC 9755).", "LDA single points in our DFT code, with a search for lower electronic states (96 atoms): 184 s on 8 vCPUs (AMD EPYC 9755).", "HSE06 single points in our DFT code, with a search for lower electronic states, 2 runs (96 atoms): 55 to 62 s each on one H100.", "r²SCAN+rVV10 single points in our DFT code, with a search for lower electronic states and Berry phases (96 atoms): 1,975 s on 8 vCPUs (AMD EPYC 9755).", "r²SCAN single points in our DFT code, with a search for lower electronic states and Berry phases (96 atoms): 2,028 s on 8 vCPUs (AMD EPYC 9755).", "PBEsol single points in our DFT code, with a search for lower electronic states and Berry phases (96 atoms): 499 s on 8 vCPUs (AMD EPYC 9755).", "LDA single points in our DFT code, with a search for lower electronic states and Berry phases (96 atoms): 422 s on 8 vCPUs (AMD EPYC 9755).", "r²SCAN+rVV10 single points in our DFT code, with a search for lower electronic states, 3 runs (96 atoms): 137 to 225 s each on 8 vCPUs (AMD EPYC 9755)."]}